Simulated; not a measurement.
{"formula": "MnFeCo14", "space_group": "Cmmm", "property": "Bader charges", "method": {"name": "r²SCAN, with Bader's analysis of the density", "program": "our DFT code", "known_error": "In our tests on over 100 crystals, our DFT code's and VASP's mean charges of an element differed by 0.01 e in the median, and by about 0.3 e at most, in perchlorates, where our DFT code's match a calculation with all the electrons."}, "notes": ["Sites are numbered by element in the order of the structure's list, and are given only where an element's atoms differ by 0.05 e or more.", "A Bader charge is not an oxidation state: in a salt it's usually smaller, and in an alloy it also counts how the atoms share the space.", "Our own script averages the atoms' charges, and gives any maximum of the density on a bond between two like atoms of a non-metal or metalloid to those atoms.", "Electrons between the atoms, as in an electride, count as an atom's unless the density has a maximum there.", "The remaining notes are on the crystal's structure and ground state.", "r²SCAN puts the magnetic metals Cr, Fe and Co too low in energy beside many of their compounds, so one that has been made can seem unstable, most of all where that element is among its competing phases.", "r²SCAN can give a metal moments that are too large, or that the real one lacks, and can choose the wrong order."], "caution": "The crystal's structure or ground state is in some doubt; see the notes after the results.", "values": {"mean_charges_e": {"Mn": 0.47, "Fe": 0.25, "Co": -0.05}, "charges_of_unlike_sites_e": {"Co1": 0.0, "Co2": 0.0, "Co3": -0.16, "Co4": 0.0, "Co5": -0.01, "Co6": -0.09}, "mean_basin_volumes_Å3": {"Mn": 10.4, "Fe": 10.8, "Co": 11.2}}, "structure": {"cell": {"a": 5.633, "b": 7.957, "c": 7.968}, "sites": [["Mn", "2a", 0, 0, 0], ["Fe", "2b", 0.5, 0, 0], ["Co", "2c", 0.5, 0, 0.5], ["Co", "2d", 0, 0, 0.5], ["Co", "4e", 0.25, 0.25, 0], ["Co", "4f", 0.25, 0.25, 0.5], ["Co", "8n", 0, 0.2489, 0.251], ["Co", "8o", 0.2532, 0, 0.2528]], "relaxed_in": "r²SCAN", "starting_structure": "a calculated one from the Alexandria database"}, "ground_state": {"method": "r²SCAN", "program": "our DFT code", "energy_above_hull_meV_per_atom": 2, "magnetic_order": "ferromagnetic"}, "notes_on_the_results": {"notes": ["The remaining notes are on the crystal's structure and ground state.", "The crystal's relaxation moved far from the starting structure.", "The crystal's relaxation began in space group Amm2 with 16 atoms in the primitive cell, and ended within 0.03 Å of the higher symmetry of space group Cmmm."]}, "run_times": {"this_property": ["Our DFT code, r²SCAN single point with Bader charges (16 atoms, 1,152 k-points, spin-polarised): 3.1 min on 16 vCPUs (AMD EPYC)."]}}